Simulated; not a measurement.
{"formula": "C16H12N3O4Re", "space_group": "P-1", "property": "refractive index and optical absorption", "method": {"name": "r²SCAN+rVV10 by independent particles, moved to HSE06's gap, without excitons, local fields, phonons or spin–orbit coupling", "program": "dft", "known_error": "In our tests on three crystals of molecules or rare-gas atoms the refractive index was 6 to 9% too high, partly because their relaxed cells are denser than the measured ones."}, "notes": ["If p, d or f levels of Re form a band edge, spin–orbit coupling mixes them, which can brighten a weak or forbidden transition, though not one that parity forbids, and can shrink the spread between polarisations.", "The onsets rest on HSE06's gap, which is too narrow in such crystals, and leave out excitons, which lower a real edge and so take back much of that error, or reverse it. In our two tests, that gap lay 0.3 and 0.4 eV above the measured edge of absorption.", "Coordinates of k are in the reciprocal axes of the conventional cell.", "The remaining notes are on the crystal's structure and ground state.", "In a crystal of molecules, the gap in r²SCAN+rVV10 was typically 35 to 45% narrower than by G₀W₀ in our tests."], "structure": {"cell": {"a": 8.547, "b": 8.637, "c": 11.38, "alpha": 78.57, "beta": 90.15, "gamma": 69.31}, "sites": [["N", "2i", 0.1366, 0.5046, 0.1802], ["N", "2i", 0.1851, 0.3132, 0.4213], ["N", "2i", 0.2452, 0.1736, 0.2342], ["H", "2i", 0.0107, 0.8067, 0.7739], ["H", "2i", 0.0677, 0.1079, 0.9885], ["H", "2i", 0.1144, 0.8074, 0.357], ["H", "2i", 0.1135, 0.2808, 0.7119], ["H", "2i", 0.1459, 0.8107, 0.5756], ["H", "2i", 0.2057, 0.7136, 0.1267], ["H", "2i", 0.2355, 0.5258, 0.879], ["H", "2i", 0.2934, 0.2288, 0.9896], ["H", "2i", 0.3, 0.3585, 0.5634], ["H", "2i", 0.4532, 0.094, 0.7226], ["H", "2i", 0.4926, 0.8179, 0.1622], ["H", "2i", 0.4783, 0.9837, 0.8728], ["Re", "2i", 0.3667, 0.3297, 0.2873], ["C", "2i", 0.0157, 0.4383, 0.1793], ["C", "2i", 0.0331, 0.7696, 0.4204], ["C", "2i", 0.0473, 0.2356, 0.9405], ["C", "2i", 0.0502, 0.7725, 0.5413], ["C", "2i", 0.0624, 0.2672, 0.3826], ["C", "2i", 0.0683, 0.2587, 0.2513], ["C", "2i", 0.0936, 0.2788, 0.6185], ["C", "2i", 0.1062, 0.6646, 0.1214], ["C", "2i", 0.1414, 0.4684, 0.8795], ["C", "2i", 0.1727, 0.3033, 0.9411], ["C", "2i", 0.1991, 0.3211, 0.537], ["C", "2i", 0.2895, 0.0211, 0.2055], ["C", "2i", 0.4261, 0.5018, 0.3385], ["C", "2i", 0.4557, 0.8367, 0.6042], ["C", "2i", 0.4741, 0.9351, 0.1916], ["C", "2i", 0.4895, 0.6768, 0.8409], ["O", "2i", 0.1887, 0.9517, 0.1886], ["O", "2i", 0.3514, 0.9351, 0.5343], ["O", "2i", 0.4028, 0.6866, 0.9197], ["O", "2i", 0.4589, 0.6068, 0.3707]], "relaxed_in": "r²SCAN+rVV10", "starting_structure": "a measured one from the Crystallography Open Database"}, "values": {"refractive_index_at_long_wavelengths": 1.87, "electronic_permittivity": 3.48, "refractive_index_at_589_nm": 1.93, "refractive_index_at_589_nm_by_polarisation": {"at 52° from b": 1.87, "at 27° from c": 1.94, "at 29° from a": 1.98}, "birefringence_at_long_wavelengths": 0.104, "birefringence_at_589_nm": 0.108, "abbe_number": 17, "onset_of_direct_absorption_at_1_per_μm_eV": 3.44, "onset_above_band_gap_eV": 0.08, "onset_of_direct_absorption_at_10_per_μm_eV": 3.93, "direct_absorption_at_589_nm_per_μm": 0, "efficiency_of_an_ideal_solar_cell_0.5_μm_thick_by_direct_absorption_percent": 1.2}, "ground_state": {"method": "r²SCAN+rVV10", "program": "dft", "energy_above_hull_meV_per_atom": 202, "magnetic_order": "none"}, "notes_on_the_results": {"notes": ["Every transition is moved up by 0.84 eV, which makes the least direct gap 3.41 eV, as in HSE06. The band gap in HSE06 is 3.35 eV, and without phonons nothing is absorbed between the two.", "The transition across r²SCAN+rVV10's least direct gap, at the zone-boundary point k = (0.5, 0.5, 0), is forbidden or nearly so: its Kane energy 2|p|²/m is under 0.01 eV. The first transition at that point whose mean Kane energy is 1 eV or more lies 1.36 eV higher.", "Some polarisation reaches 1 per μm at 3.42 eV, and at 3.85 eV all of them do, a spread of 0.43 eV. The first polarisation lies at 32° from c and the last at 22° from c, 13° apart. In between, the strongest absorption falls back to 0.65 per μm, at 3.77 eV.", "Up to 10 eV, the mean ε₂, smoothed by 0.1 eV, has 5 peaks, of which the lowest in energy and the most prominent are 1.8 at 4.1 eV, 5.9 at 5.6 eV, 4.6 at 6.1 eV and 3.6 at 6.8 eV."]}, "run_times": {"this_property": ["HSE06 single point with band energies (72 atoms, 12 k-points, bands at 6 k-points): 46 s on 32 vCPUs (Intel Xeon).", "r²SCAN+rVV10 single point with independent-particle optics (72 atoms, 24 k-points, 12-point k-mesh for the optics, 321 bands, k·p interpolation between the k-points): 38 s on 16 vCPUs (AMD EPYC).", "r²SCAN+rVV10 single point with independent-particle optics (72 atoms, 24 k-points, 1 k-point for the optics, 113 empty bands): 62 s on 16 vCPUs (Intel Xeon).", "Together these used 51 vCPU-minutes."]}}